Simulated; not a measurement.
{"formula": "MgHg2S3", "space_group": "Cmc2_1", "property": "Seebeck coefficient against doping and temperature", "of": {"carriers": "electrons"}, "method": {"name": "Boltzmann equation at a constant relaxation time, on r²SCAN's bands with spin–orbit coupling and without rVV10", "program": "The DFT code and BoltzTraP2 26.3.1", "known_error": "In our only tests with gaps over 1 eV in r²SCAN, on three oxides and TiCoSb, whose gaps reach 2.2 eV, it fell short of all 14 measured coefficients, typically by a third."}, "notes": ["BoltzTraP2 interpolated the bands from 118 k-points that symmetry leaves distinct, and misses further points near the edges by about 1 meV.", "Each mass is that of one parabolic band with as many electrons and the same conductivity or Seebeck coefficient.", "The values without an axis are for grains of all orientations side by side.", "While one sign of carrier conducts, the coefficient depends on how the relaxation time changes with energy, and not on its length. The second set of values has scattering in proportion to the density of states, which in doped crystals missed measurements by more, nearly always falling short, and sometimes had the wrong sign.", "The highest power factor is sought among the dopings of 10¹⁷ to 10²¹ per cm³ that give the coefficient the carriers' own sign, and leave the Fermi level within 0.5 eV of the gap.", "Doping only moves the Fermi level in the static crystal's bands, which is crude at 10²¹ per cm³. Phonon drag and polarons are left out, and whether the crystal can be so doped or so heated isn't calculated.", "The remaining notes are on the crystal's structure and ground state.", "Without spin–orbit coupling, a narrow gap in r²SCAN+rVV10 of a compound of Sb, Te, Hg or Tl can be too wide as well as too narrow."], "caution": "Some of these results are doubtful; see the notes after them.", "structure": {"cell": {"a": 12.297, "b": 7.113, "c": 6.719}, "sites": [["Mg", "4a", 0, 0.1656, 0], ["Hg", "8b", 0.1652, 0.3282, 0.4989], ["S", "4a", 0, 0.1514, 0.3625], ["S", "8b", 0.1608, 0.3306, 0.8799]], "relaxed_in": "r²SCAN+rVV10", "starting_structure": "a calculated one from the Alexandria database"}, "values": {"net_doping_per_cm3": [1e+18, 1e+19, 1e+20, 1e+21], "seebeck_coefficient_microvolt_per_K": {"300 K": [-260, -99, -28, null], "600 K": [-352, -170, -55, null], "900 K": [-410, -221, -82, null]}, "seebeck_coefficient_with_scattering_by_density_of_states_microvolt_per_K": {"300 K": [-208, -61, -7, null], "600 K": [-294, -117, -17, null], "900 K": [-346, -160, -30, null]}, "seebeck_coefficient_by_axis_microvolt_per_K": {"a": {"300 K": [-260, -99, -27, null], "600 K": [-352, -170, -55, null], "900 K": [-409, -221, -81, null]}, "b": {"300 K": [-260, -99, -28, null], "600 K": [-352, -170, -55, null], "900 K": [-410, -221, -82, null]}, "c": {"300 K": [-260, -99, -28, null], "600 K": [-353, -171, -56, null], "900 K": [-411, -222, -83, null]}}, "conductivity_over_relaxation_time_1e18_per_ohm_m_s": {"300 K": [0.17, 1.5, 11, null], "600 K": [0.15, 1.4, 11, null], "900 K": [0.14, 1.3, 10, null]}, "conductivity_over_relaxation_time_by_axis_1e18_per_ohm_m_s": {"a": {"300 K": [0.16, 1.5, 10, null], "600 K": [0.15, 1.4, 10, null], "900 K": [0.13, 1.3, 9.9, null]}, "b": {"300 K": [0.16, 1.5, 11, null], "600 K": [0.15, 1.4, 10, null], "900 K": [0.14, 1.3, 10, null]}, "c": {"300 K": [0.17, 1.6, 11, null], "600 K": [0.16, 1.5, 11, null], "900 K": [0.14, 1.4, 11, null]}}, "undoped_seebeck_coefficient_microvolt_per_K": {"600 K": -758, "900 K": -495}, "undoped_seebeck_coefficient_with_scattering_by_density_of_states_microvolt_per_K": {"600 K": -954, "900 K": -626}, "undoped_seebeck_coefficient_by_axis_microvolt_per_K": {"a": {"600 K": -742, "900 K": -498}, "b": {"600 K": -732, "900 K": -481}, "c": {"600 K": -798, "900 K": -505}}, "undoped_conductivity_over_relaxation_time_1e18_per_ohm_m_s": {"600 K": 7.1e-05, "900 K": 0.0057}, "undoped_conductivity_over_relaxation_time_by_axis_1e18_per_ohm_m_s": {"a": {"600 K": 7e-05, "900 K": 0.0055}, "b": {"600 K": 7.1e-05, "900 K": 0.0056}, "c": {"600 K": 7.3e-05, "900 K": 0.0059}}, "undoped_carriers_of_each_sign_per_cm3": {"600 K": 420000000000000.0, "900 K": 3.6e+16}, "fermi_level_above_the_conduction_band_bottom_eV": {"300 K": [-0.01, 0.1, 0.38, null], "600 K": [-0.08, 0.07, 0.37, null], "900 K": [-0.17, 0.03, 0.36, null]}, "conductivity_mass_in_electron_masses": {"300 K": [0.17, 0.18, 0.26, null], "600 K": [0.19, 0.2, 0.27, null], "900 K": [0.2, 0.21, 0.28, null]}, "seebeck_mass_in_electron_masses": {"300 K": [0.16, 0.17, 0.2, null], "600 K": [0.17, 0.17, 0.2, null], "900 K": [0.17, 0.18, 0.21, null]}, "highest_power_factor_over_relaxation_time_1e10_W_per_m_K2_s": {"300 K": 1.6, "600 K": 4.3, "900 K": 7.7}, "doping_at_that_power_factor_per_cm3": {"300 K": 5e+18, "600 K": 2e+19, "900 K": 3e+19}, "seebeck_coefficient_at_that_power_factor_microvolt_per_K": {"300 K": -135, "600 K": -135, "900 K": -136}, "gap_of_these_bands_eV": 1.15}, "ground_state": {"method": "r²SCAN+rVV10", "program": "dft", "energy_above_hull_meV_per_atom": 53, "magnetic_order": "none"}, "notes_on_the_results": {"notes": ["The bands have a gap of 1.15 eV, against a gap of 1.18 eV without spin–orbit coupling.", "Within 0.3 eV of their bottom, the conduction bands have minima at Γ (one valley).", "The undoped values hang on the gap, and the coefficient above all on the assumption that electrons and holes have the same relaxation time. At 600 and 900 K they hold only for a perfect crystal, since a real one's defects can outnumber so few carriers. At 600 K the coefficient can be tens of μV/K off, since the sums count no state over 18 kT from the Fermi level. At 300 K the gap is too wide for the sums to give them.", "A null Seebeck coefficient at one doping is where the Fermi level would lie over 0.5 eV beyond the gap, which wasn't calculated."]}, "run_times": {"this_property": ["r²SCAN single point, 2 runs (12 atoms): 12 s (36 k-points) and 14 s (128 k-points) on 4 vCPUs (AMD EPYC).", "r²SCAN single point with band energies, 2 runs (12 atoms, 36 k-points): 11 s (bands at 4 k-points) and 29 s (bands at 57 k-points) on 4 vCPUs (AMD EPYC).", "r²SCAN+SOC single point with band energies, 4 runs (12 atoms, 36 k-points): from 18 s (bands at 14 k-points) to 43 s (bands at 34 k-points) on 16 vCPUs (Intel Xeon), summing to 2.1 min.", "BoltzTraP2, band interpolation and Boltzmann transport (12 atoms, 14 bands, 118 irreducible k-points): 10 s on 4 vCPUs (AMD EPYC).", "BoltzTraP2, band interpolation and search for valleys (12 atoms, 14 bands, 118 irreducible k-points): 8 s on 4 vCPUs (AMD EPYC).", "Together these used 39 vCPU-minutes."]}}